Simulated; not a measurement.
{"formula": "Y3Mg3C", "space_group": "Fd-3m", "property": "plasma frequency and Fermi velocity", "method": {"name": "r²SCAN", "program": "The DFT code and BoltzTraP2 26.3.1", "known_error": "In our tests on 28 metals, its plasma frequencies missed the measured ones by 13% in the median and were mostly too high, most of all in the magnets Fe and FeSn, at 1.7 and 2.6 times the measured."}, "notes": ["BoltzTraP2 interpolated the bands from 104 irreducible k-points. The sums over the Fermi surface are at 300 K, without spin–orbit coupling. The plasma frequency is Drude's, unscreened. All electrons are taken to have one mean free path λ, which isn't calculated. Correlations that make electrons heavier are left out."], "values": {"plasma_frequency_eV": 1.85, "rms_fermi_velocity_1e5_m_per_s": 1.83, "resistivity_times_mean_free_path_1e-16_ohm_m2": 29.0}, "structure": {"origin_choice": 2, "cell": {"a": 13.763}, "sites": [["Y", "48f", 0.4396, 0.125, 0.125], ["Mg", "16c", 0, 0, 0], ["Mg", "32e", 0.2043, 0.2043, 0.2043], ["C", "16d", 0.5, 0.5, 0.5]], "relaxed_in": "r²SCAN", "starting_structure": "a calculated one from the Alexandria database"}, "ground_state": {"method": "r²SCAN", "program": "dft", "energy_above_hull_meV_per_atom": 12, "magnetic_order": "none"}, "notes_on_the_results": {"notes": ["On their own k-mesh, these sums have 0.91 states per eV and atom at the Fermi level."]}, "run_times": {"this_property": ["r²SCAN single point with band energies, 7 runs (28 atoms, 4×4×4 k-mesh): from 13 s (bands at 45 k-points) to 2.7 min (bands at 320 k-points) on 16 vCPUs, summing to 8.1 min.", "BoltzTraP2, band interpolation and Boltzmann transport, 4 runs (28 atoms, 11 bands): from 2 s (10 irreducible k-points) to 3 s (104 irreducible k-points) on 4 vCPUs (Intel Xeon), summing to 10 s.", "Together these used 2.2 vCPU-hours."]}}